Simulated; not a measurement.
{"material": "amorphous Hf₃₉La₂₆Al₂₄Ta₁₁ oxide", "family": "amorphous high-κ oxides", "design": {"base": "Hf", "second": "Al", "second_percent": 24, "third": "Ta", "third_percent": 11, "fourth": "La", "fourth_percent": 26, "nitrogen": 0}, "nominal_atomic_percent": {"Al": 8.56, "Hf": 13.9, "La": 9.27, "O": 64.35, "Ta": 3.92}, "method": "The learned potential PET-MAD-S 1.6 cooled 6 melts of about 101 atoms (starting temperature 4200 to 4500 K) at 93 to 98 K/ps, with its pressure corrected to DFT's, to 45% of their starting temperature, and then to 300 K in a few ps. r²SCAN+rVV10 then relaxed each glass's atoms and volume at 0 K. Springs kept the hot anions from pairing. So fast a quench leaves more disorder than a real glass has, and the composition may really crystallise or unmix. VASP then calculated the cells in r²SCAN+rVV10 at one k-point, without spin. A learned potential proposes how the ions follow a strain or a field, and directions in which it slides are pinned. That can leave one cell's modulus a fifth too high. The moduli are Voigt's averages, an upper bound. Neighbours are counted within 1.32 times the cation's usual distance to its three nearest anions, and their means are over the cations. The mean bond length averages each kind of bond's median. The formation energy is from the elements' crystals and molecules, with no correction. The electrons' responses are plain r²SCAN's. The spectrum is of independent electrons on a finer mesh, with the empty bands raised by HSE06's shift. Tauc's line is fitted where α is 30,000 to 200,000 per cm, and no gap is given where it ends well below the cells' lowest transitions. The index is at 633 nm, from ε∞ in a finite field, with that spectrum's dispersion.", "check_against_measurements": {"summary": "Against measurements on dense films and bulk glasses of oxides and oxynitrides, this method's mean error, and its root-mean-square error in a change, were: density 1% low and 5% (45 cases); Young's modulus 18% low and 21% (29 cases); index 1% high and 3% (34 cases); dielectric constant κ 3% low and 37% (76 cases); Tauc gap 13% low and 23% (31 cases, and 1 with no value). Over amorphous materials of all sorts, they were 1% high and 2% for 50 bond lengths, and 1% high and 13% for 53 coordination numbers. No formation energy or thermal conductivity was compared.", "properties": {"density": {"bar": "met", "least_change_taken_as_resolved": "12%"}, "Young's modulus": {"bar": "missed, with an error in a change of 21% (23% among films), against a bar of 11% and 64% for predicting no change", "least_change_taken_as_resolved": "26%"}, "refractive index": {"bar": "missed, with an error in a change of 4.1% among films, against a bar of 3.5% and 19% for predicting no change", "least_change_taken_as_resolved": "7%"}, "dielectric constant κ": {"bar": "missed, with an error in a change of 37% (45% among films), against a bar of 15% and 90% for predicting no change", "least_change_taken_as_resolved": "57%"}, "Tauc gap": {"bar": "missed, with an error in a change of 23%, against a bar of 9% and 39% for predicting no change", "least_change_taken_as_resolved": "26%"}, "mean bond length": {"bar": "missed, with an error in a change of 2.7% among films, against a bar of 2% and 22% for predicting no change", "least_change_taken_as_resolved": "4%"}, "mean coordination number": {"bar": "missed, with an error in a change of 13% (15% among films), against a bar of 10% and 69% for predicting no change", "least_change_taken_as_resolved": "17%"}}}, "density_g_per_cm3": {"mean": 7.209, "standard_error": 0.074, "cells": 6}, "youngs_modulus_gpa": {"mean": 120.99, "standard_error": 6.176, "cells": 6}, "refractive_index": {"mean": 1.995, "standard_error": 0.009, "cells": 4}, "static_dielectric_constant": {"mean": 19.179, "standard_error": 0.733, "cells": 4}, "tauc_gap_ev": {"mean": 5.238, "standard_error": 0.097, "cells": 4}, "mean_coordination": {"mean": 6.079, "standard_error": 0.087, "cells": 6}, "mean_bond_length_angstrom": {"mean": 2.169, "standard_error": 0.008, "cells": 6}, "formation_energy_ev_per_atom": {"mean": -3.56, "standard_error": 0.006, "cells": 6}, "neighbours": {"Al": {"O": {"number": 4.423, "median_distance_angstrom": 1.793}}, "Hf": {"O": {"number": 6.19, "median_distance_angstrom": 2.094}}, "La": {"O": {"number": 7.571, "median_distance_angstrom": 2.529}}, "O": {"Al": {"number": 0.59, "median_distance_angstrom": 1.793}, "Hf": {"number": 1.333, "median_distance_angstrom": 2.094}, "La": {"number": 1.087, "median_distance_angstrom": 2.529}, "Ta": {"number": 0.356, "median_distance_angstrom": 1.977}}, "Ta": {"O": {"number": 5.792, "median_distance_angstrom": 1.977}}}, "spectrum": {"note": "Near and below the gap it includes the defect states that so fast a quench leaves.", "photon_energy_ev": [4.2, 4.7, 5.2, 5.7, 6.2, 6.7, 7.2, 7.7, 8.2], "epsilon_2": [0.0, 0.0, 0.044, 0.297, 1.07, 2.311, 3.457, 4.125, 4.328]}, "notes_on_the_results": {"remarks": ["HSE06's highest filled and lowest empty levels at Γ, which may be a defect's, lie 5.40, 5.06, 4.91, 4.80 eV apart in the cells. It puts the six levels on each side of the gap 1.12 eV further apart, on average, than r²SCAN does.", "Tauc's line is fitted to the cells' mean r²SCAN spectrum of independent electrons, raised by that much, where α is 30,000 to 200,000 cm⁻¹. α first reaches 10,000 cm⁻¹ at 5.45 eV and 100,000 cm⁻¹ at 6.10 eV.", "The cells' own indices are 1.976, 2.008, 2.012, 1.986, and those cells' mean density is 7.121 g/cm³."]}, "run_times": ["melt and quench on the learned potential PET-MAD-S 1.6, 6 runs (101 atoms): 4,289 to 8,013 s each on 4 vCPUs (AMD EPYC, Intel Xeon).", "r²SCAN+rVV10 relaxation in VASP, 6 runs (101 atoms): 642 to 8,256 s each on 16 vCPUs (AMD EPYC, Intel Xeon).", "r²SCAN response to a field in VASP, 4 runs (101 atoms): 1,807 to 3,430 s each on 16 vCPUs (AMD EPYC).", "r²SCAN+rVV10 force constants in VASP, 4 runs (101 atoms): 665 to 1,627 s each on 16 vCPUs (AMD EPYC, Intel Xeon).", "r²SCAN+rVV10 elastic constants in VASP, 6 runs (101 atoms): 1,183 to 2,540 s each on 16 vCPUs (AMD EPYC, Intel Xeon).", "HSE06 levels in VASP, 4 runs (101 atoms): 263 to 385 s each on 16 vCPUs (AMD EPYC, Intel Xeon).", "r²SCAN optical spectrum in VASP, 4 runs (101 atoms): 760 to 1,171 s each on 16 vCPUs (AMD EPYC, Intel Xeon).", "r²SCAN response to a field in VASP (again, by damped steps, as the Born charges had missed their sum rule) (101 atoms): 2,490 s on 16 vCPUs (AMD EPYC)."]}